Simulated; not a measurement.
{"formula": "NdPO4", "space_group": "P2_1/c", "property": "relaxed structure and ground state", "method": {"name": "rVV10", "program": "VASP 6.6.1", "in_general": "The crystal is relaxed with density functional theory in VASP, a plane-wave PAW code, using rVV10, a nonlocal van der Waals functional, with spin. DFT starts from a learned potential's guess (PET-MAD or PET-OMat) where that lies near the starting structure, and from the starting structure too where the guess goes far. A few collinear magnetic orders are tried wherever a moment survives, and the relaxation keeps the starting symmetry unless such an order lowers it. All this is at 0 K, for perfectly ordered crystals, without zero-point energy, spin–orbit coupling or a Hubbard U. VASP gives the energies, forces and stresses, and our own optimiser moves the atoms and the cell, with the stress corrected for the finite cutoff.", "caveats": ["Holding 4f in the core can leave false steps in formation energy against La and Lu, which keep it in the valence. We haven't measured them in rVV10. A frozen 4f shell overstates the lanthanides' contraction. In our r²SCAN tests against measured cells, insulators' volumes were typically 2% too large with Pr or Nd and 1 to 2% too small with Dy to Tm, against 0.5% too large with Y, La or Lu.", "Our PAW files hold the 4f electrons of Nd in the core, as those of a trivalent ion, so its 4f moments and levels are left out unless a method treats that shell by name."]}, "notes": ["Nd is calculated as trivalent, with its 4f electrons held in the core, so their moment and levels are left out.", "Holding 4f in the core can leave false steps in formation energy against La and Lu, which keep it in the valence. We haven't measured them in rVV10. A frozen 4f shell overstates the lanthanides' contraction. In our r²SCAN tests against measured cells, insulators' volumes were typically 2% too large with Pr or Nd and 1 to 2% too small with Dy to Tm, against 0.5% too large with Y, La or Lu."], "structure": {"cell": {"a": 6.483, "b": 7.033, "c": 8.226, "beta": 126.35}, "sites": [["Nd", "4e", 0.182, 0.1573, 0.2812], ["P", "4e", 0.3107, 0.6619, 0.1978], ["O", "4e", 0.118, 0.6668, 0.6183], ["O", "4e", 0.1913, 0.5046, 0.2514], ["O", "4e", 0.3363, 0.6044, 0.0274], ["O", "4e", 0.4109, 0.2115, 0.1232]], "relaxed_in": "rVV10", "starting_structure": "a measured one from the Crystallography Open Database", "before_relaxation": {"space_group": "P2_1/c", "cell": {"a": 6.405, "b": 6.95, "c": 8.123, "beta": 126.33}, "sites": [["Nd", "4e", 0.1823, 0.1581, 0.2818], ["P", "4e", 0.309, 0.6626, 0.1963], ["O", "4e", 0.1172, 0.6669, 0.6185], ["O", "4e", 0.1928, 0.5046, 0.2498], ["O", "4e", 0.3326, 0.604, 0.0253], ["O", "4e", 0.4122, 0.2153, 0.1249]]}}, "values": {"volume_Å3_per_atom": 12.59, "density_g_per_cm3": 5.26, "formation_energy_eV_per_atom": -3.118, "band_gap_eV": 5.6, "least_direct_gap_eV": 5.65, "magnetic_order_without_4f_moments": "none"}, "measured": ["Measured at an unlisted temperature: a = 6.405 Å, b = 6.950 Å, c = 8.123 Å and β = 126.33° (Ni et al., American Mineralogist 80, 21, 1995; COD 9001650). The relaxed volume is 3.7% larger. In the measured cell, the relaxed fractional coordinates put every atom within 0.03 Å of its measured place."], "notes_on_the_results": {"notes": ["Relaxed NdPO₄: space group P2_1/c, 24 atoms in the primitive cell, 12.59 Å³ per atom, 5.26 g/cm³", "Neighbours: Nd has 9 O at 2.45 to 2.81 Å [1 more O at 3.23 Å]. P has 4 O (1 at 1.55, 2 at 1.56 and 1 at 1.57 Å). O1 has 1 P at 1.57 Å and 3 Nd (1 at 2.55, 1 at 2.65 and 1 at 2.81 Å). O2 has 1 P at 1.56 Å and 2 Nd at 2.46 and 2.51 Å. O3 has 1 P at 1.56 Å and 2 Nd at 2.47 and 2.56 Å. O4 has 1 P at 1.55 Å and 2 Nd at 2.45 and 2.51 Å.", "Formation energy: −3.118 eV per atom, from double hcp Nd (space group P6_3/mmc), black P (space group Cmce; measured enthalpies start from red P or else from white P, which lies higher) and O₂ molecules.", "Magnetism: no moments survive from a start with parallel spins. Nd's 4f moment is left out, since its 4f electrons are held in the core.", "Band gap (rVV10): 5.60 eV, indirect, from the zone-boundary point k = (0.5, 0, 0) to Γ. The least direct gap is 5.65 eV, at Γ. Here k is in the reciprocal axes of the conventional cell."]}, "run_times": {"this_calculation": ["The learned potential PET-OMat, first guess at the structure, which DFT may not use (24 atoms): 10 s on 4 vCPUs (Intel Xeon).", "VASP, rVV10 single point, 2 runs (24 atoms): 75 s (16 k-points, spin-polarised, light settings) and 2.4 min (72 k-points) on 32 vCPUs.", "The learned potential PET-OMat, finite-difference Hessian to precondition DFT's relaxation (24 atoms): 14 s on 4 vCPUs (AMD EPYC).", "VASP, rVV10 relaxation (24 atoms, 16 k-points, 4 steps): 2.8 min on 32 vCPUs (Intel Xeon).", "VASP, rVV10 single point with band energies (24 atoms, 36 k-points, bands at 120 k-points): 5.8 min on 32 vCPUs (Intel Xeon).", "Together these used 6.6 vCPU-hours."]}}